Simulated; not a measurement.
{"series": "Capture at the (-1/-2) level of Au_Si in silicon, alone and with a neighbouring defect", "what_changes": "the neighbour", "about": "These values are gathered from the members' own records, and the series may have further members that aren't given here. A pair of members is compared in the methods that have both. The methods disagree on it if two put it in opposite orders, each by more than any stated margin, and it's otherwise too close to tell if one is within that margin. Signs are counted likewise. A percentage is null where the mean size is within the margin. Agreement between methods doesn't show that they're right.", "quantities": [{"quantity": "the level above the valence band, in eV", "methods_and_checks": ["DFT, in supercells of 120 to 224 sites, with the screened hybrid HSE06, r²SCAN with 1/ε∞ of exact exchange (DD-r²SCAN), the middle-range hybrid HISS and plain r²SCAN. Each has its own band edges and its own curves, along the line between the two charges' minima. A small v is a vacancy. HSE06's levels passed their lab check, missing 55 measured ones, mostly in Si, Ge and GaN, by 0.13 eV on average (10% of the gap), while HISS's and r²SCAN's failed it. HSE06's differences within a host missed by 0.14 eV, nearly their own mean size, its only three in oxides were about 0.4 eV too shallow, and no gate oxide or silicon nitride was checked."], "members": [{"member": "Au_Si–H_i", "note": "Its own record has further notes. It's outside the gap in r²SCAN.", "HSE06": 1.01, "DD-r²SCAN": 1.02, "HISS": 1.21, "r²SCAN": 0.82}, {"member": "Au_Si–Li_i", "note": "Its own record has further notes. It's outside the gap in r²SCAN.", "HSE06": 1.12, "DD-r²SCAN": 1.12, "HISS": 1.33, "r²SCAN": 0.91}, {"member": "Au_Si–C_i", "note": "Its own record has further notes. It's outside the gap in r²SCAN."}, {"member": "Al_Si–Au_Si", "note": "It's outside the gap in r²SCAN.", "HSE06": 1.0, "DD-r²SCAN": 1.01, "HISS": 1.19, "r²SCAN": 0.82}, {"member": "Au_Si–Ga_Si", "note": "It's outside the gap in r²SCAN.", "HSE06": 1.1, "DD-r²SCAN": 1.11, "HISS": 1.31, "r²SCAN": 0.91}, {"member": "Au_Si–In_Si", "note": "It's outside the gap in r²SCAN.", "HSE06": 1.09, "DD-r²SCAN": 1.09, "HISS": 1.28, "r²SCAN": 0.9}]}, {"quantity": "the mean of the two charges' relaxation energies, in eV", "methods_and_checks": ["DFT, in supercells of 120 to 224 sites, with the screened hybrid HSE06, r²SCAN with 1/ε∞ of exact exchange (DD-r²SCAN), the middle-range hybrid HISS and plain r²SCAN. Each has its own band edges and its own curves, along the line between the two charges' minima. A small v is a vacancy. These missed their lab check: 20 in HSE06, mostly in GaN, were too large by 0.17 eV on average (53% of their mean), as an offset and not a factor, though changes within a host were good to 28%."], "members": [{"member": "Au_Si–H_i", "note": "Its own record has further notes.", "HSE06": 0.14, "DD-r²SCAN": 0.14, "HISS": 0.16, "r²SCAN": 0.1}, {"member": "Au_Si–Li_i", "note": "Its own record has further notes.", "HSE06": 0.1, "DD-r²SCAN": 0.1, "HISS": 0.12, "r²SCAN": 0.07}, {"member": "Au_Si–C_i", "note": "Its own record has further notes.", "HSE06": 0.1, "DD-r²SCAN": 0.09, "HISS": 0.11, "r²SCAN": 0.06}, {"member": "Al_Si–Au_Si", "HSE06": 0.14, "DD-r²SCAN": 0.13, "HISS": 0.16, "r²SCAN": 0.1}, {"member": "Au_Si–Ga_Si", "HSE06": 0.14, "DD-r²SCAN": 0.13, "HISS": 0.15, "r²SCAN": 0.1}, {"member": "Au_Si–In_Si", "HSE06": 0.13, "DD-r²SCAN": 0.12, "HISS": 0.15, "r²SCAN": 0.09}], "agreement": {"margin": 0.03, "all methods": {"on_each_member's_sign": {"agree": 6, "disagree": 0}, "on_each_pair's_order": {"agree": 3, "disagree": 0, "too_close_to_tell": 12}}, "DD-r²SCAN against HSE06": {"on_each_member's_sign": {"agree": 6, "disagree": 0}, "on_each_pair's_order": {"agree": 4, "disagree": 0, "too_close_to_tell": 11}, "mean_difference": -0.00667, "mean_absolute_difference_as_percent_of_the_mean_size": 5.3, "mean_absolute_difference_in_changes_between_members_as_percent_of_their_mean_size": null}, "HISS against HSE06": {"on_each_member's_sign": {"agree": 6, "disagree": 0}, "on_each_pair's_order": {"agree": 5, "disagree": 0, "too_close_to_tell": 10}, "mean_difference": 0.0167, "mean_absolute_difference_as_percent_of_the_mean_size": 13.3, "mean_absolute_difference_in_changes_between_members_as_percent_of_their_mean_size": null}, "r²SCAN against HSE06": {"on_each_member's_sign": {"agree": 6, "disagree": 0}, "on_each_pair's_order": {"agree": 3, "disagree": 0, "too_close_to_tell": 12}, "mean_difference": -0.0383, "mean_absolute_difference_as_percent_of_the_mean_size": 30.7, "mean_absolute_difference_in_changes_between_members_as_percent_of_their_mean_size": null}}}, {"quantity": "the classical barrier to capturing an electron, in eV, where the level is in the gap and the curves give one under 2.5", "methods_and_checks": ["DFT, in supercells of 120 to 224 sites, with the screened hybrid HSE06, r²SCAN with 1/ε∞ of exact exchange (DD-r²SCAN), the middle-range hybrid HISS and plain r²SCAN. Each has its own band edges and its own curves, along the line between the two charges' minima. A small v is a vacancy. These missed their lab check: half of 16 in HSE06 were 0.12 to 2.3 eV where the measured activation energy is under 0.09, so a high one doesn't show that the real capture is slow."], "members": [{"member": "Au_Si–H_i", "note": "Its own record has further notes.", "HSE06": 0.0, "DD-r²SCAN": 0.0, "HISS": 0.0}, {"member": "Au_Si–Li_i", "note": "Its own record has further notes.", "HSE06": 0.02, "DD-r²SCAN": 0.01, "HISS": 0.0}, {"member": "Au_Si–C_i", "note": "Its own record has further notes.", "HSE06": 0.0, "DD-r²SCAN": 0.0, "HISS": 0.01}, {"member": "Al_Si–Au_Si", "HSE06": 0.0, "DD-r²SCAN": 0.0, "HISS": 0.01}, {"member": "Au_Si–Ga_Si", "HSE06": 0.02, "DD-r²SCAN": 0.02, "HISS": 0.0}, {"member": "Au_Si–In_Si", "HSE06": 0.01, "DD-r²SCAN": 0.01, "HISS": 0.0}], "agreement": {"margin": 0.03, "all methods": {"on_each_member's_sign": {"agree": 0, "disagree": 0, "too_close_to_tell": 6}, "on_each_pair's_order": {"agree": 0, "disagree": 0, "too_close_to_tell": 15}}, "DD-r²SCAN against HSE06": {"on_each_member's_sign": {"agree": 0, "disagree": 0, "too_close_to_tell": 6}, "on_each_pair's_order": {"agree": 0, "disagree": 0, "too_close_to_tell": 15}, "mean_difference": -0.00167, "mean_absolute_difference_as_percent_of_the_mean_size": null, "mean_absolute_difference_in_changes_between_members_as_percent_of_their_mean_size": null}, "HISS against HSE06": {"on_each_member's_sign": {"agree": 0, "disagree": 0, "too_close_to_tell": 6}, "on_each_pair's_order": {"agree": 0, "disagree": 0, "too_close_to_tell": 15}, "mean_difference": -0.005, "mean_absolute_difference_as_percent_of_the_mean_size": null, "mean_absolute_difference_in_changes_between_members_as_percent_of_their_mean_size": null}}}, {"quantity": "the classical barrier to capturing a hole, in eV, where the level is in the gap and the curves give one under 2.5"}]}